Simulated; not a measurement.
{"formula": "Pt9Cu2Zn", "space_group": "P4/mmm", "property": "electric field gradients and quadrupole couplings", "method": {"name": "r²SCAN", "program": "dft", "known_error": "These runs use's own PAW data, which differ from the ground state's."}, "notes": ["The gradients are for atoms at rest. Vzz is the tensor's principal value of largest size. A coupling is the size of eQVzz/h, for the isotope's tabulated quadrupole moment Q (Stone, IAEA, INDC(NDS)-0833, 2021). A site's number counts its element's sites in the structure's order.", "Spin–orbit coupling is left out, which can move the gradients at and beside Pt. In our tests it moved some heavy elements' by next to nothing, and Bi's in Bi₂Se₃ by over half."], "caution": "Some of these results are doubtful; see the notes after them.", "structure": {"cell": {"a": 3.874, "c": 11.622}, "sites": [["Pt", "1a", 0, 0, 0], ["Pt", "2e", 0, 0.5, 0.5], ["Pt", "2g", 0, 0, 0.3339], ["Pt", "4i", 0, 0.5, 0.1682], ["Cu", "2h", 0.5, 0.5, 0.3348], ["Zn", "1c", 0.5, 0.5, 0]], "relaxed_in": "r²SCAN", "starting_structure": "a calculated one from the Alexandria database"}, "values": {"sites": {"Pt1": {"Vzz_1e21_V_per_m2": -9.81, "asymmetry": 0.0, "Vzz_axis": "along c"}, "Pt2": {"Vzz_1e21_V_per_m2": -5.19, "asymmetry": 0.05, "Vzz_axis": "at right angles to c"}, "Pt3": {"Vzz_1e21_V_per_m2": -5.35, "asymmetry": 0.0, "Vzz_axis": "along c"}, "Pt4": {"Vzz_1e21_V_per_m2": -7.79, "asymmetry": 0.0, "Vzz_axis": "at right angles to c"}, "Cu": {"Vzz_1e21_V_per_m2": null}, "Zn": {"Vzz_1e21_V_per_m2": -0.15, "asymmetry": 0.0, "isotope": "67Zn", "quadrupole_coupling_size_MHz": 0.454, "highest_NQR_line_MHz": 0.136}}}, "ground_state": {"method": "r²SCAN", "program": "dft", "energy_above_hull_meV_per_atom": 0, "magnetic_order": "none"}, "notes_on_the_results": {"notes": ["In 10²¹ V/m², Vzz comes out as −0.24 (asymmetry 0.00) at Cu. That isn't given as a value, since it changes much with the k-points.", "At Pt2, a coarser mesh of k-points changes the gradient by 11%.", "By Löwdin's projections in the DFT code, Pt1's d orbitals hold 9.06 electrons, and dxy + dx²−y² − (dxz + dyz)/2 − dz² is +0.10, with z along the axis of Vzz; Pt3's d orbitals hold 9.00 electrons, and dxy + dx²−y² − (dxz + dyz)/2 − dz² is +0.10, with z along the axis of Vzz; Pt4's d orbitals hold 9.03 electrons, and dxy + dx²−y² − (dxz + dyz)/2 − dz² is +0.10, with z along the axis of Vzz. These counts move charge from anions to cations, so they compare only between sites with like neighbours, and to about 0.03 electron. A positive imbalance makes Vzz more positive, but uneven p orbitals, which aren't counted, often outweigh it.", "The gradient at Pt1, Pt2, Pt3 and Pt4 is what is left of large parts that cancel.", "At Zn, a coarser mesh of k-points may change the gradient by up to a quarter, or by 0.04 × 10²¹ V/m² where it is small.", "We haven't compared a gradient at Pt1, Pt2, Pt3 and Pt4 with measurement, so the known error doesn't cover it."]}, "run_times": {"this_property": ["r²SCAN single point with electric field gradients (12 atoms, 1,152 k-points): 89 s on 4 vCPUs (Intel Xeon).", "r²SCAN single point with electric field gradients on a coarser k-mesh as a check (12 atoms, 486 k-points): 66 s on 4 vCPUs (Intel Xeon).", "r²SCAN single point (12 atoms, 486 k-points): 59 s on 4 vCPUs (Intel Xeon).", "Together these used 14 vCPU-minutes."]}}